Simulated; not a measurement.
{"formula": "Cs2Ce2PaS6", "space_group": "C2/m", "property": "effective masses", "method": {"name": "r²SCAN+rVV10 without spin–orbit coupling or phonons, as the bare bands' conductivity masses, averaged over each edge's carriers at 300 K", "program": "The DFT code and BoltzTraP2 26.3.1"}, "notes": ["A carrier's mass is the harmonic mean over directions.", "The distance to the next band is the least at one k-point, among the states within 0.1 eV of the edge.", "A density-of-states mass is that of one band with both spins which would hold as many carriers.", "The moments are held in their order, which a real crystal may have lost at 300 K. Another order, even of nearly the same energy, can halve or double a heavy mass.", "Values are capped at 50 mₑ. A heavier mass is only rough, and the interpolation's noise can make it far too light.", "In reality an actinide's 5f bands are much changed by spin–orbit coupling and by correlation, which are left out, so the figures for any edge that is made of them are only a rough guide.", "Coordinates of k are in the reciprocal axes of the conventional cell.", "The remaining notes are on the crystal's structure and ground state.", "Few compounds of Pa have been made, so a missing competing phase is likelier than usual.", "r²SCAN leaves the 4f electron of trivalent Ce at the Fermi level, which can make an insulator a metal. A partly filled 4f shell has several states in r²SCAN, and a calculation can end in one that is up to 0.1 eV per atom above the lowest.", "A partly filled 5f shell has several states in r²SCAN, and a calculation can end in one that is up to 0.1 eV per atom above the lowest, with another gap and another ranking of the magnetic orders.", "r²SCAN puts the filled 5f levels of protactinium too high and the empty ones too low, so the real gap may be much wider than r²SCAN's.", "With spin–orbit coupling a gap in r²SCAN+rVV10 is usually too narrow, so it needn't be nearer the real one than the gap without.", "r²SCAN+rVV10 can choose the wrong magnetic order, or give one to a crystal that really has none."], "caution": "Some of these results are doubtful; see the notes after them.", "values": {"electron_mass_mₑ": 12, "electron_masses_by_direction_mₑ": {"along a": 8.2, "along b": 9.2, "normal to the ab plane": "over 50"}, "electron_density_of_states_mass_mₑ": 12, "effective_density_of_conduction_states_at_300_K_per_cm3": 1e+21, "conduction_bottom_at": "Γ", "distance_to_the_next_conduction_band_of_its_spin_eV": 0.0, "distance_to_the_conduction_bottom_of_the_other_spin_eV": 0.26, "hole_mass_mₑ": 15, "hole_masses_by_direction_mₑ": {"along a": 9.3, "along b": 11, "normal to the ab plane": "over 50"}, "hole_density_of_states_mass_mₑ": 7.1, "effective_density_of_valence_states_at_300_K_per_cm3": 4.7e+20, "valence_top_at": "zone-boundary point k = (0, 0, 0.5)", "distance_to_the_next_valence_band_of_its_spin_eV": 0.2, "distance_to_the_valence_top_of_the_other_spin_eV": 2.34}, "structure": {"cell": {"a": 7.258, "b": 12.505, "c": 8.497, "beta": 106.83}, "sites": [["Cs", "4g", 0, 0.1698, 0], ["Ce", "4h", 0, 0.3341, 0.5], ["Pa", "2c", 0, 0, 0.5], ["S", "4i", 0.2567, 0, 0.3186], ["S", "8j", 0.2211, 0.1614, 0.681]], "relaxed_in": "r²SCAN+rVV10", "starting_structure": "a calculated one from the Alexandria database"}, "ground_state": {"method": "r²SCAN+rVV10", "program": "dft", "energy_above_hull_meV_per_atom": 26, "magnetic_order": "ferromagnetic", "kind_of_order_is_decided_in_this_method": false}, "notes_on_the_results": {"notes": ["Electrons, whose edge lies at Γ: 8.23 mₑ along a, 9.16 along b and 88 normal to the ab plane, with a harmonic mean of 12.4. Their density-of-states mass, that of one band with both spins which would hold as many carriers as all their valleys do, is 12.0 mₑ. Two bands of one spin meet at the edge, to within 5 meV. The other spin's edge lies about 0.26 eV higher.", "The valence band comes within 0.02 eV of its top at Γ too.", "Holes, whose edge lies at the zone-boundary point k = (0, 0, 0.5): 9.29 mₑ along a, 11.4 along b and 8500 normal to the ab plane, with a harmonic mean of 15.4. Their band comes within 0.02 eV of that edge at Γ, where the gap counts as direct. Their density-of-states mass, that of one band with both spins which would hold as many carriers as all their valleys do, is 7.07 mₑ. At the edge's own wavevector, the next band of its spin lies 0.26 eV lower. Among the states within 0.1 eV of the edge, that vertical distance falls to about 0.20 eV. The other spin's edge lies about 2.34 eV lower.", "HSE06 puts the conduction bottom at zone-boundary point k = (0, 1, 0), so the electrons' masses may differ from these.", "HSE06 puts the valence top at Γ, so the holes' masses may differ from these.", "The gap of these bands, 0.59 eV, is well under HSE06's, 1.95, so their edges may be other states than the real ones, or have other shapes.", "The conduction band may be cerium's 4f, which r²SCAN misplaces.", "The remaining notes are on the crystal's structure and ground state.", "The ground state's moments on protactinium are the spins alone, without the orbital moments that spin–orbit coupling brings. The real moments on protactinium, and their order, may be quite different, or they may vanish.", "The magnetic order is undecided, since the lowest states are too close to rank with confidence.", "The magnetic order is in doubt, since the runs that ranked the orders may have filled the orbitals differently."], "on_the_method": {"known_error": "We have no test on magnets or on bands as narrow as its electrons' and holes', whose masses depend strongly on the functional, and whose real carriers often hop as small polarons."}}, "run_times": {"this_property": ["r²SCAN+rVV10 single point with band energies, 4 runs (11 atoms, 100 k-points, spin-polarised): from 6.4 min (bands at 55 k-points) to 10 min (bands at 320 k-points) on 16 vCPUs (Intel Xeon), summing to 32 min.", "BoltzTraP2, band interpolation and Boltzmann transport (11 atoms, 16 bands, 261 irreducible k-points): 5 s on 4 vCPUs (AMD EPYC).", "Together these used 8.7 vCPU-hours."]}}